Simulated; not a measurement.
{"step": "Si3H8* → SiH3SiH2SiH2* + H*", "covered_by": "CH2CHCH2*, 3 in the cell, or 2.9 a nm²", "face": "δ-Ni₂Si(100)", "about": "Part of a network of reactions for the thermal atomic layer deposition of Ni2Si on itself. The slab was cut from the crystal at rev-vdW-DF2's lattice (a = 5.016, b = 3.715, c = 7.040 Å), and is 6.9 Å thick, with its lowest 44% of atoms held and Ni outermost. In rev-vdW-DF2 it had the lowest surface energy, by only 1 to 3%, of 57 endings of 9 low-index faces that aren't polar, each in its smallest cell, at chemical potentials midway between those of the film's equilibria with its two neighbouring solids. In rev-vdW-DF2's tests of this slab with Cl, CO and an adatom, a finer k-mesh than the energies' moved an energy of adsorption by up to 0.007 eV (0.5%), a wider cell (where the site was the same) by 0.009 eV (0.7%), and more held layers by 0.07 eV (5.0%), where the percentages are of those energies' mean size. The film is taken to be this form of the crystal, though it may grow in another, or be amorphous.", "method": "Plane-wave PAW DFT in our DFT code. rev-vdW-DF2 made the structures and vibrations, from starts that learned potentials proposed, and r²SCAN+rVV10, optB88-vdW and RPBE are single points on those structures. optB88-vdW is close kin to rev-vdW-DF2, so their agreement shows little. RPBE has no dispersion, so it binds large fragments too weakly, to the slab and to each other. A star marks what is adsorbed. Energies are electronic, with no zero-point energy unless they say so. PET-MAD ran with D3 dispersion. The slab is Ni48Si24, with its lowest 32 atoms held, in a cell of 1.05 nm² by 25 Å, with a dipole correction. Its k-mesh is 2×2 shifted for structures and 3×3 for energies, which are extrapolated from a Gaussian smearing of 0.2 eV. Each energy had a search for lower electronic states. rev-vdW-DF2's also tested for a magnet, and the other methods have spin only where it found one. In a bond or a structure the slab's atoms are marked (s) and the layer's (l), and z is from the slab's highest atom under the layer alone. Atoms count as bonded within 1.22 times the sum of their covalent radii plus 0.1 Å, and hollows of different stacking aren't told apart. Wavenumbers are with the slab held still, so by the reduced mass the stretch of a bond to one of its atoms is too low, by up to about half where that atom is much the lighter. The layer is held still too, so the stretch of a heavy atom's bond to one of its light atoms can be several times too low. The layer's copies are spectators, and whatever the equation names is added to them. Every structure has that same count, which stay whole on the slab but are arranged anew, and its energy is taken against the layer alone, as its own search arranged it, which needn't be the lowest way. What is added can squeeze the spectators into the rest of a small cell, which can cost more than on a wide face at this coverage. Only a metal atom that is added, bare or in a complex, may bond to spectators, and not if one of its ligands is their like. Any other bond to one counts as another species, and so as another step. Whether such a layer would form, or last at a process's temperature, isn't tested here. Each reactant and product is at its lowest found, in a cell of its own with the whole layer. But Si3H8* was sought by landing the free molecule, so a lower form may lie behind a barrier. A path may pass through such a form, and the values still count from the given one.", "the_layer_alone_in_rev-vdW-DF2": {"copies_by_their_bonds": {"C to 1 Ni (×3)": 3}}, "search": "The learned potential PET-MAD began 18 scans and 40 guesses with the bonds half made, tried tops in 80 further arrangements of the spectators, and refined the lowest. DFT tried 3 of its lowest paths, and a lower one may exist. Moves between sites, of the spectators too, are taken to be faster than the step.", "known_errors": ["Against 15 barriers of small molecules on Ru, Rh, Ir and NiAl, derived from measurements (three are those of functionals that match molecular beams, one of them RPBE), the mean absolute error was 0.41 eV (46% of the mean size) in rev-vdW-DF2, 0.50 (55%) in r²SCAN+rVV10, 0.35 (39%) in optB88-vdW and 0.16 (18%) in RPBE. On average rev-vdW-DF2 put the 7 from the gas 0.56 eV (77%) too low, the 5 splittings on the surface 0.29 eV (31%) too low and the 3 recombinations 0.28 eV (22%) too high. In rev-vdW-DF2, 29 differences between them of over 0.2 eV (0.87 on average) were 58% off, and 86% had the right sign. So rev-vdW-DF2 missed our pass mark (0.2 eV and 25%, with differences under 50% off and 85% right in sign). RPBE met it. Trends between faces are barely tested. No measured case had a halogen, a precursor or a large ligand, or was on Mo or a silicide.", "That check is of clean faces. Among spectators only two values were checked, water's binding among O on Ru and CO's barrier to burning among O on Rh (with 0.44 of a layer, against the measured 0.5), and the mean absolute error was 0.18 eV (20% of the mean size) in rev-vdW-DF2, 0.33 (37%) in r²SCAN+rVV10, 0.18 (21%) in optB88-vdW and 0.27 (30%) in RPBE. These are too few for a pass.", "A lower arrangement may exist. A fragment that is no step's reactant has seldom had such a start.", "Of 161 random states and tops on covered faces, a search twice as long from another seed found one lower by over 0.1 eV for 29 (18%), by 1.12 eV at most, and only a higher one for 25. It found one for 1 of the 2 that had none.", "In 14 random cases with no spin in the narrower cells, VASP's r²SCAN+rVV10 gave the saddles' heights over their two ends within 0.008 eV of this program's on average (1.0% of their mean size), and 0.04 eV at worst."], "outcome": "The top is a saddle that was converged on DFT's forces, with a negative curvature along its mode. DFT relaxations from its two sides gave the structures before and after it. Those could stop at 0.05 eV/Å, so either may be a shelf and no true minimum.", "top_above_the_reactants_eV": {"covered": {"rev-vdW-DF2": 0.35, "r²SCAN+rVV10": 0.34, "optB88-vdW": 0.38, "RPBE": 0.37, "range": "0.04 eV, 11% of their mean size (0.04 eV without RPBE)"}, "clean": {"rev-vdW-DF2": 0.02, "r²SCAN+rVV10": 0.02, "optB88-vdW": 0.03, "RPBE": 0.03}}, "top_above_the_free_molecule_eV": {"covered": {"rev-vdW-DF2": -1.78, "r²SCAN+rVV10": -2.22, "optB88-vdW": -1.52, "RPBE": 0.07, "range": "2.29 eV, 164% of their mean size (0.70 eV without RPBE)", "signs": "differ, but only by RPBE's"}, "clean": {"rev-vdW-DF2": -3.47, "r²SCAN+rVV10": -3.92, "optB88-vdW": -3.18, "RPBE": -2.19}}, "top_above_the_products_eV": {"covered": {"rev-vdW-DF2": 0.49, "r²SCAN+rVV10": 0.56, "optB88-vdW": 0.44, "RPBE": 0.43, "range": "0.13 eV, 27% of their mean size (0.12 eV without RPBE)"}, "clean": {"rev-vdW-DF2": 0.7, "r²SCAN+rVV10": 0.76, "optB88-vdW": 0.52, "RPBE": 0.68}}, "reaction_energy_eV": {"clean": {"rev-vdW-DF2": -0.68, "r²SCAN+rVV10": -0.74, "optB88-vdW": -0.48, "RPBE": -0.65}}, "rise_of_the_top_from_the_clean_face_eV": {"rev-vdW-DF2": 1.69, "r²SCAN+rVV10": 1.7, "optB88-vdW": 1.67, "RPBE": 2.26, "range": "0.59 eV, 32% of their mean size (0.03 eV without RPBE)", "signs": "agree"}, "entrance": "PET-MAD pressed the molecule through the layer onto the slab and lifted it off in several ways, and DFT relaxed only the highest point of the lowest one or two, with the height of its centre held and springs that keep its bonds from stretching far, which can raise it. A point whose layer then moved by over 0.8 Å is passed over, so the easiest way in may be lower. It lay 4.9 Å from the slab, and at -0.28 eV against the free molecule in rev-vdW-DF2. So no clear barrier over the gas was seen, but the potential may hide one further in. The layer moved by up to 0.3 Å in that relaxation, so a point further in may lie higher.", "rates": {"about": "By transition-state theory, at kT/h over the highest in free energy of the top and the two sides, with no tunnelling, diffusion or count of equivalent paths. Where two fragments meet, a constant is per site, and is to be multiplied by both coverages. The adsorbate's atoms vibrate harmonically on a rigid slab, with imaginary modes and those under 50 cm⁻¹ raised to that, which understates the entropy of what is loosely bound. They leave out the layer's own vibrations and the entropy of its arrangements.", "°C": [200, 300, 400], "forward": {"rev-vdW-DF2_zero_point_change_to_the_top_eV": -0.05, "rev-vdW-DF2_prefactor_over_the_top_at_300_°C_per_s": "9.5e+12", "log10_rate_constant_per_s": {"rev-vdW-DF2": [9.8, 10.4, 10.8], "r²SCAN+rVV10": [9.8, 10.4, 10.8], "optB88-vdW": [9.5, 10.1, 10.6], "RPBE": [9.6, 10.2, 10.7], "range": [0.3, 0.3, 0.2], "range_without_RPBE": [0.3, 0.3, 0.2]}}, "backward": {"rev-vdW-DF2_zero_point_change_to_the_top_eV": -0.01, "rev-vdW-DF2_prefactor_over_the_top_at_300_°C_per_s": "1.4e+13", "log10_rate_constant_per_s": {"rev-vdW-DF2": [7.9, 8.9, 9.5], "r²SCAN+rVV10": [7.2, 8.3, 9.1], "optB88-vdW": [8.5, 9.4, 10.0], "RPBE": [8.6, 9.4, 10.0], "range": [1.4, 1.1, 0.9], "range_without_RPBE": [1.3, 1.1, 0.9]}}, "from_the_gas": {"about": "Of an ideal gas that is trapped at every collision, and then either leaves or takes this step, on 15 sites a nm². It assumes a free way to where the path begins, which may be a ready hole in the layer, so the real chance may be orders of magnitude lower.", "collisions_per_site_and_s_at_10_Pa": [8400.0, 7600.0, 7000.0], "log10_chance_per_collision_if_the_way_in_is_free": {"rev-vdW-DF2": [0.0, 0.0, 0.0], "r²SCAN+rVV10": [0.0, 0.0, 0.0], "optB88-vdW": [0.0, 0.0, 0.0], "RPBE": [-7.6, -7.4, -7.3], "range": [7.6, 7.4, 7.3], "range_without_RPBE": [0.0, 0.0, 0.0]}}}, "in_rev-vdW-DF2": {"apart": {"Si3H8*": "Si to 1 Ni; Si to 2 Ni (×2); H to 1 Ni (×3)", "H*": "H to 2 Ni", "SiH3SiH2SiH2*": "Si to 1 Ni and 1 Si; Si to 2 Ni (×2); H to 1 Ni (×3)"}, "along_the_path": {"before": {"eV_against_the_top_on_the_structures_mesh": -0.36, "parting_Si8–H11_Å": 1.71, "bonded": "Si to 1 Ni; Si to 2 Ni (×2); H to 1 Ni (×3)"}, "top": {"eV_against_the_top_on_the_structures_mesh": 0.0, "parting_Si8–H11_Å": 3.0, "bonded": "Si to 1 Ni; Si to 2 Ni; H to 1 Ni (×2); Si to 2 Ni and 1 Si; H to 1 Ni and 1 Si"}, "after": {"eV_against_the_top_on_the_structures_mesh": 0.0, "parting_Si8–H11_Å": 3.07, "bonded": "Si to 1 Ni; Si to 2 Ni; H to 1 Ni (×2); Si to 2 Ni and 1 Si; H to 2 Ni"}}, "at_the_top": {"bonds_to_the_slab_Å": {"Si1–Ni(s)": [2.29], "Si5–Ni(s)": [2.28, 2.32], "H6–Ni(s)": [1.59], "Si8–Ni(s)": [2.27, 2.32], "Si8–Si(s)": [2.88], "H10–Ni(s)": [1.62], "H11–Ni(s)": [1.55], "H11–Si(s)": [1.84]}, "own_bonds_Å": {"Si1–H2": 1.5, "Si1–H3": 1.51, "Si1–H4": 1.5, "Si1–Si5": 2.77, "Si5–H6": 1.72, "Si5–H7": 1.51, "Si5–Si8": 2.36, "Si8–H9": 1.51, "Si8–H10": 1.68}, "bader_charge_e": -0.14, "bader_charges_e": {"Si1": 1.93, "Si5": 1.16, "Si8": 1.2}, "work_function_eV": {"the_layer_alone": 4.24, "with_it": 4.43}, "wavenumbers_cm-1": "133i 112 143 166 203 229 246 270 287 314 412 465 478 487 556 588 601 648 657 686 890 896 961 1022 1133 1519 1527 1636 2020 2050 2065 2106 2131", "to_the_nearest_spectators_Å": ["H2–H(l) 1.75", "Si1–H(l) 2.74", "Si8–H(l) 2.86"], "structure_Å": "Si1 0.00 0.00 2.02; H2 -1.36 -0.60 1.86; H3 -0.28 1.10 3.02; H4 0.70 -1.05 2.83; Si5 1.63 2.19 1.54; H6 2.99 3.09 0.97; H7 2.27 1.85 2.86; Si8 -0.03 3.86 1.41; H9 -0.27 4.75 2.61; H10 -1.46 2.97 1.47; H11 0.04 6.41 -0.17; Ni(s) 1.01 0.59 0.05; Ni(s) 2.82 2.39 -0.45; Si(s) 0.61 2.73 -1.16; Ni(s) 0.15 4.94 -0.64; Ni(s) -1.54 3.15 -0.13; Si(s) 1.78 6.58 -0.77; H(l) -2.74 0.39 1.44; H(l) 2.49 -1.11 2.29; H(l) -2.65 4.90 1.92"}}, "doubts": ["Some of these results are doubtful; see the notes after them."], "notes_on_the_results": {"doubts": ["On PET-MAD 12 of 56 starts of Si3H8* broke up, so it may split where it reaches the slab, as most of those starts put it in a ready hole in the layer. Its state is only the lowest that stayed whole.", "On PET-MAD 71 of 112 starts of Si3H8* on the clean face broke up, so it may split as it lands. Its state is only the lowest that stayed whole."]}, "run_times": ["a search for a fragment's layers with the learned potential PET-MAD (152 atoms): 7,235 s on 16 vCPUs (AMD EPYC).", "anneals by molecular dynamics, and relaxations with a learned potential, and not DFT (96 atoms): 108 s on one shared H100.", "relaxations with a learned potential, and not DFT (96 atoms): 2 s on one shared H100.", "rev-vdW-DF2 relaxation of a slab in our DFT code, 5 runs (96 atoms): 134 to 372 s each on 16 vCPUs (AMD EPYC).", "rev-vdW-DF2 single point on a slab in our DFT code, with a search for lower electronic states, 3 runs (96 to 107 atoms): 38 to 431 s each on 16 vCPUs (AMD EPYC).", "a search for a fragment's poses with the learned potential PET-MAD (83 atoms): 1,081 s on 16 vCPUs (AMD EPYC).", "a search for a step's saddles with the learned potential PET-MAD, 2 runs (83 to 107 atoms): 940 to 1,201 s each on 16 vCPUs (AMD EPYC).", "a search for a fragment's poses among spectators with the learned potential PET-MAD (107 atoms): 1,103 s on 16 vCPUs (AMD EPYC).", "rev-vdW-DF2 search for a saddle and its ends in our DFT code, with the learned potential PET-MAD choosing the steps (107 atoms): 3,864 s on 16 vCPUs (Intel Xeon).", "r²SCAN+rVV10 single point on a slab in our DFT code, with a search for lower electronic states, 2 runs (96 to 107 atoms): 143 to 183 s each on 16 vCPUs (AMD EPYC).", "optB88-vdW single point on a slab in our DFT code, with a search for lower electronic states, 2 runs (96 to 107 atoms): 59 to 65 s each on 16 vCPUs (AMD EPYC).", "RPBE single point on a slab in our DFT code, with a search for lower electronic states, 2 runs (96 to 107 atoms): 43 to 63 s each on 16 vCPUs (AMD EPYC).", "rev-vdW-DF2 force constants of an adsorbate by finite differences in our DFT code, 2 runs (107 atoms): 331 to 398 s each on 16 vCPUs (AMD EPYC)."]}